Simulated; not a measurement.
{"formula": "Lu5GaS9", "space_group": "P-1", "property": "point defect", "of": {"defect": "Si on Ga's site"}, "method": {"name": "r²SCAN supercell at one k-point, searched from several starting structures in PBEsol, corrected for its size, and set against HSE06's band edges", "program": "VASP 6.6.1, with our DFT code for the band edges and the permittivity, and pydefect 0.10.1 for the correction"}, "notes": ["Charges from +1 to −1 were calculated, in a supercell of 60 atoms whose images lie 11.4 Å apart. There, at one mean-value k-point, away from Γ, VASP relaxed eleven defect structures with PBEsol, and then, with r²SCAN, the best at each charge that the defect held. A relaxation stops, often at its first step in the second functional, once it is predicted to gain under 4 meV more in the first or 8 meV in the second, and that gain is counted. One that runs out of steps may have up to 50 meV left. The size correction (after Kumagai and Oba) uses a static permittivity of 12.2 to 13.5 by axis.", "The remaining notes are on the crystal's structure and ground state.", "The gap in r²SCAN is typically 20 to 30% too narrow, by our tests."], "caution": "Some of these results are doubtful; see the notes after them.", "structure": {"cell": {"a": 7.745, "b": 10.045, "c": 10.147, "alpha": 106.29, "beta": 100.27, "gamma": 101.86}, "sites": [["Lu", "2i", 0.0358, 0.1891, 0.4565], ["Lu", "2i", 0.1375, 0.8537, 0.2227], ["Lu", "2i", 0.2486, 0.4896, 0.0101], ["Lu", "2i", 0.3097, 0.8218, 0.8782], ["Lu", "2i", 0.361, 0.1575, 0.7668], ["Ga", "2i", 0.3772, 0.5978, 0.4747], ["S", "2i", 0.0484, 0.6678, 0.9572], ["S", "2i", 0.0869, 0.9819, 0.8147], ["S", "2i", 0.1396, 0.3217, 0.7359], ["S", "2i", 0.1884, 0.6634, 0.6097], ["S", "2i", 0.2324, 0.0038, 0.4942], ["S", "2i", 0.3258, 0.3508, 0.3996], ["S", "2i", 0.3493, 0.6766, 0.2794], ["S", "2i", 0.418, 0.9923, 0.1545], ["S", "2i", 0.4801, 0.3338, 0.0393]], "relaxed_in": "r²SCAN", "starting_structure": "a measured one from the Crystallography Open Database"}, "values": {"host_band_gap_eV": 2.76, "stable_charges": [1, 0], "transition_levels": [{"charges": "+1/0", "above_valence_band_eV": 2.71, "below_conduction_band_eV": 0.05, "kind": "shallow donor"}], "formation_energy_with_fermi_level_at_valence_band_top_eV": {"+1": -1.4, "0": 1.31, "-1": 4.34}, "formation_energy_with_fermi_level_in_mid_gap_eV": -0.02, "growth_for_these_energies": {"favours_the_defect": "most", "chemical_potentials_from_elements_at_0_K_eV": {"Si": -0.33, "Ga": -0.58}, "in_equilibrium_with": ["solid Lu₂S₃ (structure by analogy)", "solid GaS from the Materials Project", "solid SiS₂ from the Materials Project"]}}, "ground_state": {"method": "r²SCAN", "program": "our DFT code", "energy_above_hull_meV_per_atom": 0, "magnetic_order": "none"}, "notes_on_the_results": {"notes": ["Aligned by the mean electrostatic potential, HSE06's valence-band top lies 0.39 eV below r²SCAN's, and its conduction-band bottom 0.20 eV above r²SCAN's, whose gap is 2.17 eV with the supercell's settings. Unless it is said below, a deep level stays put while those edges move, so its depth changes by that edge's shift.", "The level (+1/0) is shallow: no deeper state of its electron was found by a search that began in PBEsol, and a hydrogen-like model with a calculated band mass of 0.58 free-electron masses binds it by roughly 0.047 eV. No negative state was found to be stable in the gap (though the crossing (+1/−1) lies only 0.11 eV inside the conduction band).", "At a charge of +1, it has 4 S at 2.11 to 2.18 Å, where Ga had 4 S at 2.25 to 2.32 Å.", "At a charge of −1 it or the atoms near it can rearrange, but the best such structure that was found misses being stable by 0.28 eV where it comes nearest: it has 3 S at 2.26 to 2.49 Å, where Ga had 4 S at 2.25 to 2.32 Å (of which 1 S is now 4.19 Å away), and lies 1.6 Å off the site.", "At a charge of −1 the extra electrons spread widely from each of the search's usual starting structures that settled in PBEsol, whose conduction band lies too low. So four distorted starting structures were relaxed again at a k-point where that band lies 0.25 eV higher. The lowest structure that kept those electrons localised was relaxed in r²SCAN at the usual k-point, and kept them there too.", "With the Fermi level less than 1.40 eV above the valence-band top its energy is below zero, so it would form until it had pushed the Fermi level back.", "Only the nearest neighbours are listed, so longer bonds may be left out. HSE06 often makes so wide a gap too narrow, by a few tenths of an eV or, in the widest, by over 2 eV, so levels may lie further from one edge or both than is given, and one just inside the true gap may be missed. The edges' error also passes into the formation energies of charged states, and of those with a shallow or localised carrier."], "on_the_method": {"known_error": "Twenty donors' levels were 0.15 eV from measured ones on average, but the seven deeper than 0.1 eV were 0.4 off and the worst 1.4; formation energies were 0.5 eV off for Schottky and Frenkel pairs, nearly all in halides, and a like calculation of neutral oxygen vacancies was 0.8 eV off."}}, "run_times": {"this_property": ["Our DFT code, r²SCAN single point (30 atoms, 12 k-points): 46 s on 4 vCPUs (Intel Xeon).", "Our DFT code, HSE06 single point (30 atoms, 12 k-points): 3.4 min on 32 vCPUs (Intel Xeon).", "Our DFT code, r²SCAN single point with band energies (30 atoms, 36 k-points, bands at 4 k-points): 12 s on 16 vCPUs (AMD EPYC).", "Our DFT code, r²SCAN DFPT Γ-point phonons, permittivity and Born charges with their ground state (30 atoms, 36 k-points, further k-points of its own for the field's response): 5.4 min on 16 vCPUs (AMD EPYC).", "pydefect, finite-size charge corrections, 14 runs: 1 to 4 s each on 4 vCPUs, summing to 32 s.", "Its runs, timed or not, include those on the perfect crystal, and any on an element, but not those behind its hull of competing phases."]}}